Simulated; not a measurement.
{"formula": "YH2Br", "space_group": "R-3m", "property": "relaxed structure and formation energy", "method": {"name": "r²SCAN+rVV10", "program": "dft", "known_error": "On layered crystals in our tests, it missed measured formation enthalpies by 0.08 eV per atom and volumes by 1.9% on average. Its competing phases and elements may have used any of our builds. Put on one zero, their energies agreed within 0.13 meV per atom in nine of ten, but about one magnetic run in fifty ended in another state."}, "notes": ["A learned potential took the relaxation's first steps, and DFT finished it. No distortion of lower symmetry was looked for, except any that an order of spins or orbitals brings, so the crystal may be unstable against one.", "The hull is built from a list of measured and predicted phases of these elements, in the same method. Most of those were relaxed by a learned potential and then loosely by DFT, which in a few left the potential's cell as it was.", "In our tests the cohesive energies of 22 transition metals missed by 0.4 eV per atom on average, and a compound carries its elements' errors in proportion.", "The formation energy leaves out zero-point energy, which matters with so much hydrogen.", "A label such as H1 counts that element's sites, in the structure's order.", "The formation energy is relative to hcp Y (ferromagnetic in r²SCAN+rVV10, unlike the real metal; the moments lower that metal by about 40 meV per Y atom), H₂ molecules and solid Br₂.", "Our list of phases has no other structure of this formula, so none was compared.", "The gap in r²SCAN+rVV10 is typically 20 to 30% too narrow, by our tests."], "structure": {"cell": {"a": 3.743, "c": 30.84}, "sites": [["Y", "6c", 0, 0, 0.1148], ["H", "6c", 0, 0, 0.1867], ["H", "6c", 0, 0, 0.4544], ["Br", "6c", 0, 0, 0.2814]], "relaxed_in": "r²SCAN+rVV10", "before_relaxation": {"source": "a calculated one, made by putting other elements into a structure from the Materials Project or the Crystallography Open Database and relaxing it with the learned potential PET-OMat", "space_group": "R-3m", "cell": {"a": 3.771, "c": 31.403}, "sites": [["Y", "6c", 0, 0, 0.116], ["H", "6c", 0, 0, 0.1863], ["H", "6c", 0, 0, 0.4561], ["Br", "6c", 0, 0, 0.2791]]}}, "values": {"formation_energy_eV_per_atom": -1.265, "energy_above_hull_meV_per_atom": 0, "cohesive_energy_eV_per_atom": 3.89, "band_gap_eV": 1.97, "gap_is_direct": false, "least_direct_gap_eV": 2.24, "density_g_per_cm3": 4.55, "volume_Å3_per_atom": 15.59, "magnetic_order": "none", "dimensions_of_bonding": 2, "is_polar": false, "nearest_neighbours_Å": {"Y–H": 2.17, "Y–Br": 2.9}, "neighbours": {"Y": "7 H (3 at 2.17, 1 at 2.22 and 3 at 2.37 Å) and 3 Br at 2.90 Å", "H1": "4 Y (1 at 2.22 and 3 at 2.37 Å)", "H2": "3 Y at 2.17 Å", "Br": "3 Y at 2.90 Å"}, "shortest_distances_of_other_pairs_Å": {"Y–Y": 3.74}, "lowest_mixture_of_other_formulas": [{"formula": "YH3", "space_group": "P6_3cm", "share_of_atoms": 0.5, "formation_energy_eV_per_atom": -0.739, "structure_is_from": "the Materials Project"}, {"formula": "YHBr2", "space_group": "P6_3/mmc", "share_of_atoms": 0.5, "formation_energy_eV_per_atom": -1.758, "structure_is_by_analogy": true}], "energy_above_that_mixture_meV_per_atom": -17}, "notes_on_the_results": {"notes": ["Through its 7 H and 3 Br, Y shares faces with 6 Y, and edges with 3 Y.", "The strongest bonds, judged by their lengths, form layers, and the shortest contact between those is Br–Br at 3.86 Å.", "The relaxed crystal is itself among the listed phases, one built by analogy with a form of TbH₂Br.", "No moments survive from a start with parallel spins.", "The band gap is indirect, from Γ to a point near k = (0.1, 0.1, 0). The least direct gap lies at Γ. Here k is in the reciprocal axes of the conventional cell."]}, "run_times": {"relaxation_and_ground_state": ["r²SCAN+rVV10 single point (8 atoms, 100 k-points, spin-polarised): 7 s on 4 vCPUs (Intel Xeon).", "r²SCAN+rVV10 relaxation (8 atoms, 100 k-points, 7 steps): 10 s on 4 vCPUs (Intel Xeon).", "r²SCAN+rVV10 relaxation (8 atoms, 432 k-points, 2 steps): 8 s on 16 vCPUs (Intel Xeon).", "r²SCAN+rVV10 single point with band energies, 3 runs (8 atoms, 100 k-points): from 5 s (bands at 8 k-points) to 8 s (bands at 60 k-points) on 4 vCPUs (Intel Xeon), summing to 19 s.", "Together these used 4.5 vCPU-minutes."]}}